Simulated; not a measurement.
{"formula": "Na2BiMoF8", "space_group": "P2/m", "property": "relaxed structure and formation energy", "method": {"name": "r²SCAN+U (U = 2.7 eV on Mo)", "program": "dft", "known_error": "On oxides and halides with a U in our tests, it missed measured formation enthalpies by 0.03 eV per atom and volumes by 1% on average. Its competing phases and elements may have used any of our builds. Put on one zero, their energies agreed within 0.13 meV per atom in nine of ten, but about one magnetic run in fifty ended in another state."}, "notes": ["The values with spin–orbit coupling rest on a further run, with no atom moved and the spins started along c. All the others leave it out. In our tests on four compounds of Pb, formation energies lay 0.12 eV per atom below measured enthalpies on average without the coupling, and 0.03 below with it.", "The hull is built from a list of measured and predicted phases of these elements, in the same method. Most of those were relaxed by a learned potential and then loosely by DFT, which in a few left the potential's cell as it was.", "The energies of the metals with a U, and of O₂, F₂ and Cl₂, each have a shift that is fitted to measured formation enthalpies.", "In our tests on fluorides of Cr and Co, the method favoured the metal's higher valence by about 0.2 eV per metal atom, which bears on the energy above the hull.", "A label such as F1 counts that element's sites, in the structure's order.", "The formation energy is relative to bcc Na, rhombohedral Bi, Mo's fitted energy and F₂'s fitted energy.", "Our list of phases has no other structure of this formula, so none was compared.", "Its gap is called direct or indirect in the zone of the magnetic cell, which is twice as large as the crystal's primitive cell and folds its bands.", "The gap in r²SCAN+U may be too narrow, but a U on Mo or W can also open a gap in a crystal that is really a metal.", "r²SCAN+U can choose the wrong magnetic order, or give one to a crystal that really has none."], "structure": {"cell": {"a": 4.062, "b": 7.336, "c": 5.44, "beta": 93}, "sites": [["Na", "2i", 0, 0.2647, 0], ["Bi", "1g", 0.5, 0, 0.5], ["Mo", "1h", 0.5, 0.5, 0.5], ["F", "2m", 0.0162, 0, 0.2581], ["F", "2n", 0.0857, 0.5, 0.2684], ["F", "4o", 0.4365, 0.2694, 0.7292]], "relaxed_in": "r²SCAN+U (U = 2.7 eV on Mo)", "before_relaxation": {"source": "a calculated one from the Alexandria database", "space_group": "P2/m", "cell": {"a": 4.096, "b": 7.457, "c": 5.557, "beta": 92.73}, "sites": [["Na", "2i", 0, 0.2638, 0], ["Bi", "1g", 0.5, 0, 0.5], ["Mo", "1h", 0.5, 0.5, 0.5], ["F", "2m", 0.0181, 0, 0.2605], ["F", "2n", 0.0815, 0.5, 0.269], ["F", "4o", 0.4388, 0.2671, 0.7275]]}}, "values": {"formation_energy_eV_per_atom": -2.784, "energy_above_hull_meV_per_atom": 49, "band_gap_eV": 2.69, "gap_is_direct": false, "least_direct_gap_eV": 2.76, "density_g_per_cm3": 5.16, "volume_Å3_per_atom": 13.49, "magnetic_order": "antiferromagnetic", "kind_of_order_is_decided_in_this_method": true, "net_moment_μB_per_formula_unit": 0.0, "formation_energy_with_spin_orbit_eV_per_atom": -2.733, "band_gap_with_spin_orbit_eV": 2.2, "dimensions_of_bonding": 3, "is_polar": false, "nearest_neighbours_Å": {"Mo–F": 2.05, "Na–F": 2.28, "Bi–F": 2.31}, "neighbours": {"Na": "8 F at 2.28 to 2.66 Å [NaF₈ cube]", "Bi": "8 F (2 at 2.31, 4 at 2.36 and 2 at 2.53 Å) [BiF₈ cube]", "Mo": "8 F (2 at 2.05, 4 at 2.12 and 2 at 2.75 Å)", "F1": "2 Bi at 2.31 and 2.53 Å and 2 Na at 2.40 Å", "F2": "2 Mo at 2.05 and 2.75 Å and 2 Na at 2.28 Å", "F3": "1 Mo at 2.12 Å, 1 Bi at 2.36 Å and 2 Na at 2.36 and 2.66 Å"}, "shortest_distances_of_other_pairs_Å": {"Na–Na": 3.45, "Bi–Mo": 3.67, "Na–Mo": 3.73, "Na–Bi": 3.84}, "lowest_mixture_of_other_formulas": [{"formula": "NaBiF4", "space_group": "P3", "share_of_atoms": 0.5, "formation_energy_eV_per_atom": -2.777, "structure_is_from": "our own calculations"}, {"formula": "NaMoF4", "space_group": "P2_1/c", "share_of_atoms": 0.5, "formation_energy_eV_per_atom": -2.89, "structure_is_by_analogy": true}], "energy_above_that_mixture_meV_per_atom": 49}, "notes_on_the_results": {"notes": ["DFT reaches this structure both by itself and after a learned potential has taken the relaxation's first steps. No distortion of lower symmetry was looked for, except any that an order of spins or orbitals brings, so the crystal may be unstable against one.", "Through its 8 F, Na shares edges with 4 Na, 4 Bi and 4 Mo. Through its 8 F, Bi shares edges with 8 Na, 2 Bi and 2 Mo. Through its 8 F, Mo shares edges with 8 Na, 2 Bi and 2 Mo.", "Occupations of the d shells' natural orbitals, out of 1 for each spin, with U = 2.7 eV on Mo: Mo, majority 0.99 × 2, 0.97, 0.24, 0.21 and minority 0.21, 0.18, 0.09, 0.08, 0.07."]}, "run_times": {"relaxation_and_ground_state": ["The learned potential PET-MAD, first guess at the structure, which DFT may not use (12 atoms): 9 s on 4 vCPUs (AMD EPYC).", "r²SCAN+U single point, 16 runs: from 11 s (12 atoms, 36 k-points, light settings) to 36 s (24 atoms, 24 k-points, spin-polarised, light settings) on 4 vCPUs (Intel Xeon), summing to 6.2 min.", "r²SCAN+U single point, 2 runs (spin-polarised): 6 s (12 atoms, 240 k-points) and 20 s (24 atoms, 120 k-points) on 16 vCPUs.", "r²SCAN+U relaxation, 3 runs (12 atoms, spin-polarised): from 5 s (120 k-points, 2 steps) to 11 s (120 k-points, 10 steps) on 16 vCPUs (AMD EPYC), summing to 21 s.", "r²SCAN+U single point with band energies, 4 runs (24 atoms, spin-polarised): from 5 s (24 k-points, bands at 12 k-points) to 37 s (120 k-points, bands at 73 k-points) on 16 vCPUs, summing to 96 s.", "r²SCAN+U+SOC single point with band energies, 2 runs (24 atoms, 24 k-points): 23 s (with a search for the band edges over many further k-points) and 35 s (bands at 12 k-points) on 16 vCPUs.", "Together these used 79 vCPU-minutes."]}}